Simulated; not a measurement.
{"material": "amorphous Hf₈₀Ti₁₃Ta₇ oxide", "family": "optical oxide films and glasses", "design": {"base": "Hf", "second": "Ti", "second_percent": 13, "third": "Ta", "third_percent": 7, "fourth": null, "fourth_percent": 0}, "nominal_atomic_percent": {"Hf": 26.36, "O": 67.05, "Ta": 2.31, "Ti": 4.28}, "method": "One cell of this glass, which learned potentials quenched from the melt and DFT then relaxed. One cell's values scatter about the glass's. Springs kept the hot anions from pairing. So fast a quench leaves more disorder than a real glass has, and the composition may really crystallise or unmix. VASP then calculated the cells in r²SCAN+rVV10 at one k-point, without spin. A cell counts as relaxed if no force is over 0.15 eV/Å. A learned potential proposes how the ions follow a strain or a field, and directions in which it slides are pinned. That can leave one cell's modulus a fifth too high. The moduli are Voigt's averages, an upper bound. Neighbours are counted within 1.32 times the cation's usual distance to its three nearest anions, and their means are over the cations. The mean bond length averages each kind of bond's median. The formation energy is from the elements' crystals and molecules, whose runs had their own cutoff and k-meshes, with no correction. The electrons' responses are plain r²SCAN's. The spectrum is of independent electrons on a finer mesh, with the empty bands raised by HSE06's shift. Tauc's line is fitted where α is 30,000 to 200,000 per cm, and no gap is given where it ends well below the cells' lowest transitions. The index is at 633 nm, from ε∞ in a finite field, with that spectrum's dispersion.", "check_against_measurements": {"summary": "Against measurements on dense films and bulk glasses of oxides and oxynitrides, this method's mean error, and its root-mean-square error in a change, were: density 1% low and 5% (45 cases); Young's modulus 18% low and 21% (29 cases); index 1% high and 3% (34 cases); dielectric constant κ 3% low and 37% (76 cases); Tauc gap 13% low and 23% (31 cases, and 1 with no value). Over amorphous materials of all sorts, they were 1% high and 2% for 50 bond lengths, and 1% high and 13% for 53 coordination numbers. No formation energy or thermal conductivity was compared.", "properties": {"density": {"bar": "met", "least_change_taken_as_resolved": "12%"}, "Young's modulus": {"bar": "missed, with an error in a change of 21% (23% among films), against a bar of 11% and 64% for predicting no change", "least_change_taken_as_resolved": "26%"}, "refractive index": {"bar": "missed, with an error in a change of 4.1% among films, against a bar of 3.5% and 19% for predicting no change", "least_change_taken_as_resolved": "7%"}, "dielectric constant κ": {"bar": "missed, with an error in a change of 37% (45% among films), against a bar of 15% and 90% for predicting no change", "least_change_taken_as_resolved": "57%"}, "Tauc gap": {"bar": "missed, with an error in a change of 23%, against a bar of 9% and 39% for predicting no change", "least_change_taken_as_resolved": "26%"}, "mean bond length": {"bar": "missed, with an error in a change of 2.7% among films, against a bar of 2% and 22% for predicting no change", "least_change_taken_as_resolved": "4%"}, "mean coordination number": {"bar": "missed, with an error in a change of 13% (15% among films), against a bar of 10% and 69% for predicting no change", "least_change_taken_as_resolved": "17%"}}}, "atoms_in_the_cell": {"Hf": 26, "O": 65, "Ta": 2, "Ti": 4}, "density_g_per_cm3": 8.717, "youngs_modulus_gpa": 152.607, "mean_coordination": 6.312, "mean_bond_length_angstrom": 2.078, "formation_energy_ev_per_atom": -3.642, "static_dielectric_constant": 19.066, "refractive_index": 2.122, "tauc_gap_ev": 4.617, "bulk_modulus_gpa": 143.346, "shear_modulus_gpa": 57.693, "electronic_dielectric_constant": 4.359, "hse06_gap_between_levels_at_gamma_ev": 4.196, "failures": [], "structure_from_the_learned_potential": {"cubic_cell_side_angstrom": 10.614, "positions_angstrom": {"Hf": [[4.318, 4.019, 8.584], [5.509, 7.661, 0.571], [0.793, 8.673, 9.222], [4.229, 5.766, 2.933], [2.639, 6.172, 0.104], [4.1, 2.783, 1.355], [4.632, 2.919, 4.742], [8.913, 6.474, 0.36], [9.059, 1.058, 7.964], [2.484, 8.819, 4.292], [7.316, 7.152, 5.542], [10.288, 6.517, 3.493], [7.322, 3.881, 7.051], [0.767, 3.989, 1.707], [7.153, 4.719, 3.151], [10.588, 3.78, 9.17], [2.186, 1.062, 9.238], [7.72, 8.603, 8.817], [1.461, 1.309, 3.954], [6.12, 0.535, 10.561], [4.286, 8.519, 8.041], [9.367, 1.514, 1.947], [7.597, 3.485, 10.373], [5.767, 10.344, 3.232], [8.084, 1.809, 4.749], [10.151, 9.356, 6.169]], "O": [[0.4, 7.835, 7.222], [1.226, 10.107, 5.283], [7.801, 4.868, 1.18], [5.735, 9.127, 9.459], [5.707, 2.649, 0.04], [9.902, 10.052, 1.956], [4.003, 4.607, 10.5], [6.819, 3.58, 4.945], [1.625, 6.714, 8.955], [4.201, 9.655, 4.107], [5.803, 6.048, 4.602], [10.465, 5.819, 1.583], [7.196, 1.656, 6.931], [1.317, 7.886, 0.457], [1.065, 7.958, 3.068], [7.135, 7.084, 10.126], [3.797, 1.429, 5.961], [7.844, 1.476, 0.482], [2.645, 9.687, 8.555], [9.198, 5.162, 9.545], [5.993, 6.327, 2.068], [0.319, 1.814, 8.716], [2.823, 1.747, 0.311], [8.217, 2.93, 2.952], [1.02, 10.315, 10.522], [0.064, 4.416, 3.627], [0.589, 4.626, 7.379], [0.764, 6.054, 5.311], [3.695, 7.193, 1.536], [5.247, 3.303, 6.838], [5.253, 3.869, 2.815], [10.296, 10.045, 8.092], [8.61, 2.95, 8.616], [0.812, 2.034, 2.145], [4.956, 1.009, 8.812], [2.667, 4.736, 2.008], [8.188, 8.472, 6.909], [9.461, 8.102, 9.76], [6.927, 8.712, 3.999], [5.54, 7.203, 6.873], [7.881, 5.711, 6.741], [4.125, 7.192, 9.638], [3.723, 4.684, 4.861], [7.793, 10.58, 9.09], [9.819, 3.094, 0.52], [2.06, 10.25, 2.753], [3.378, 5.41, 7.357], [9.188, 3.193, 5.991], [5.103, 0.965, 1.727], [9.462, 8.316, 4.541], [3.451, 7.042, 4.244], [1.342, 2.735, 5.41], [8.821, 7.645, 2.092], [2.866, 2.742, 8.433], [5.319, 9.783, 6.836], [7.858, 0.322, 3.109], [2.95, 7.716, 6.476], [10.014, 1.375, 3.962], [9.057, 0.392, 6.054], [8.399, 5.97, 4.129], [6.021, 1.171, 4.696], [6.224, 9.401, 1.333], [6.421, 4.307, 8.854], [3.274, 2.23, 3.334], [1.333, 4.527, 10.396]], "Ta": [[1.559, 6.305, 7.074], [5.319, 1.01, 6.955]], "Ti": [[0.169, 4.003, 5.482], [0.971, 9.389, 1.564], [8.526, 9.091, 3.11], [4.278, 6.274, 5.783]]}}, "structure_relaxed_by_dft": {"cubic_cell_side_angstrom": 10.59, "positions_angstrom": {"Hf": [[4.34, 4.006, 8.599], [5.481, 7.637, 0.548], [0.797, 8.659, 9.196], [4.234, 5.758, 2.917], [2.61, 6.165, 0.11], [4.097, 2.808, 1.339], [4.611, 2.909, 4.725], [8.898, 6.434, 0.359], [9.029, 1.052, 7.964], [2.479, 8.795, 4.313], [7.297, 7.132, 5.524], [10.278, 6.506, 3.478], [7.313, 3.872, 7.03], [0.776, 3.964, 1.704], [7.143, 4.706, 3.153], [0.023, 3.729, 9.137], [2.269, 1.06, 9.191], [7.736, 8.595, 8.814], [1.456, 1.298, 3.969], [6.082, 0.523, 10.516], [4.282, 8.499, 8.01], [9.341, 1.509, 1.941], [7.6, 3.478, 10.329], [5.747, 10.345, 3.217], [8.066, 1.798, 4.747], [10.103, 9.332, 6.161]], "O": [[0.437, 7.845, 7.193], [1.212, 10.086, 5.296], [7.785, 4.837, 1.18], [5.714, 9.102, 9.437], [5.648, 2.626, 10.492], [9.87, 10.03, 1.927], [4.024, 4.625, 10.499], [6.794, 3.571, 4.944], [1.587, 6.69, 8.949], [4.182, 9.657, 4.099], [5.806, 6.011, 4.568], [10.477, 5.817, 1.564], [7.154, 1.653, 6.964], [1.336, 7.894, 0.464], [1.072, 7.948, 3.08], [7.126, 7.076, 10.099], [3.746, 1.41, 5.943], [7.79, 1.497, 0.504], [2.618, 9.628, 8.494], [9.206, 5.111, 9.539], [5.99, 6.313, 2.042], [0.342, 1.763, 8.663], [2.801, 1.776, 0.317], [8.216, 2.924, 2.966], [1.061, 10.314, 10.477], [0.079, 4.415, 3.613], [0.585, 4.614, 7.358], [0.758, 6.046, 5.3], [3.682, 7.178, 1.535], [5.216, 3.272, 6.836], [5.253, 3.852, 2.811], [10.165, 9.966, 8.117], [8.618, 2.951, 8.585], [0.801, 2.018, 2.161], [4.749, 0.944, 8.786], [2.682, 4.688, 2.01], [8.158, 8.447, 6.894], [9.454, 8.056, 9.758], [6.905, 8.691, 3.981], [5.538, 7.174, 6.844], [7.904, 5.69, 6.702], [4.098, 7.173, 9.604], [3.715, 4.685, 4.846], [7.722, 10.578, 9.098], [9.811, 3.058, 0.509], [2.057, 10.23, 2.766], [3.389, 5.411, 7.363], [9.161, 3.178, 5.978], [5.129, 1.024, 1.73], [9.436, 8.295, 4.532], [3.496, 7.054, 4.228], [1.346, 2.744, 5.403], [8.808, 7.623, 2.083], [2.797, 2.824, 8.441], [5.334, 9.753, 6.821], [7.832, 0.322, 3.108], [2.952, 7.697, 6.453], [9.99, 1.341, 3.967], [9.026, 0.403, 6.056], [8.396, 5.955, 4.113], [5.993, 1.173, 4.715], [6.169, 9.398, 1.32], [6.437, 4.344, 8.822], [3.262, 2.229, 3.327], [1.348, 4.507, 10.381]], "Ta": [[1.567, 6.285, 7.067], [5.273, 1.007, 6.937]], "Ti": [[0.16, 3.999, 5.471], [0.985, 9.402, 1.544], [8.504, 9.068, 3.099], [4.278, 6.255, 5.761]]}}, "run_times": ["melt and quench on the learned potential PET-MAD-S 1.6 (with VASP's single points, to correct its pressure), 6 runs (97 to 101 atoms): 3,005 to 5,341 s each on 4 vCPUs (Intel Xeon).", "r²SCAN+rVV10 relaxation in VASP, 6 runs (97 to 101 atoms): 951 to 4,821 s each on 16 vCPUs (AMD EPYC, Intel Xeon).", "r²SCAN response to a field in VASP, 4 runs (97 to 100 atoms): 890 to 2,576 s each on 16 vCPUs (AMD EPYC, Intel Xeon).", "r²SCAN+rVV10 force constants in VASP, 4 runs (97 to 100 atoms): 530 to 1,018 s each on 16 vCPUs (AMD EPYC, Intel Xeon).", "r²SCAN+rVV10 elastic constants in VASP, 6 runs (97 to 101 atoms): 1,431 to 1,927 s each on 16 vCPUs (AMD EPYC, Intel Xeon).", "HSE06 levels in VASP, 4 runs (97 to 100 atoms): 167 to 371 s each on 16 vCPUs (AMD EPYC, Intel Xeon).", "r²SCAN optical spectrum in VASP, 4 runs (97 to 100 atoms): 557 to 1,183 s each on 16 vCPUs (AMD EPYC)."]}